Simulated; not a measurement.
{"material": "amorphous SiO₂/largely crystalline HfO₂ with an oxide layer of 75% Nd and 25% Sm", "family": "dipole layers between amorphous silica and largely crystalline hafnia", "design": {"dopant": "Sm", "codopant": "Nd", "share": 75}, "added_cations_1e14_per_cm2": {"Nd": 5.44, "Sm": 1.81}, "method": "Learned potentials made this structure. NEP89 quenched the two films, and PET-MAD relaxed them, and then, with every mass set to 25 u, melted the middle of the stack at 5000 K, held it at 3200 K for 4.5 ps, cooled it to 1400 K in 9 ps and then to 100 K, and relaxed it. r²SCAN in our DFT code at 500 eV (PAW, Γ point, dipole correction) then relaxed it for up to 12 steps, towards 0.12 eV/Å. Atoms tagged 0 stayed where the potentials put them, and those tagged 2 moved as one body. The undoped stacks' and crystalline oxides' values were calculated beforehand in our DFT code, with the same PAW files. A threshold shift is the vacuum step of a blank, which is the same stack with a layer of HfO₂, less this stack's. The learned potential is poor for open 4f shells, so it melted La in place of Nd, and only the DFT relaxation tells the two apart. There Nd is trivalent, with its 4f electrons held in the core, so their levels are left out of the gap. The learned potential is poor for open 4f shells, so it melted Y in place of Sm, and only the DFT relaxation tells the two apart. There Sm is trivalent, with its 4f electrons held in the core, so their levels are left out of the gap.", "check_against_measurements": "This method missed its check: for six elements, differences between mean shifts were 0.32 V off, where 0.25 was allowed and predicting no change gives 0.44. That supports a large change's direction, and not its size. The other quantities are unchecked. No measured shift was compared for Nd. No measured shift was compared for Sm.", "limits": "There is no silicon channel, gate metal or fixed charge, and the layer was put at the interface by hand. The potentials have no explicit long-range electrostatics. PET-MAD's energies favour large dipoles more than r²SCAN's do, so it probably exaggerates differences between layers. The slab's free faces can set its gap. The melt's height is fixed by an assumed volume for each oxide, which the added thickness mostly repeats.", "note": "This is one small glass. Its step scatters from glass to glass by 0.6 to 1.2 V, depending on the layer, so only the mean of many is a prediction. A state's shares are as our DFT code divides it among the atoms, and another division would give other shares.", "caution": "Some of these results are doubtful; see the notes after them.", "zero_of_the_shifts": "The blank only adds HfO₂ to HfO₂, which should shift nothing, yet its vacuum step lies 0.26 ± 0.05 V from that of the stack with no layer, for an unknown cause. So the zero of these shifts is unsure by about that much, and those from the blank were mostly more negative than the measured ones.", "threshold_shift_of_all_cells_V": {"mean": -0.48, "standard_error": 0.07, "cells": 128, "mean_from_the_stack_with_no_layer": -0.215}, "r2SCAN": {"vacuum_step_hafnia_less_silica_eV": -2.098, "slab_gap_eV": 4.16, "highest_filled_state_shares": {"O": 0.95, "Si": 0.03, "Hf": 0.0, "Sm": 0.0, "Nd": 0.01}, "lowest_empty_state_shares": {"O": 0.4, "Si": 0.0, "Hf": 0.6, "Sm": 0.0, "Nd": 0.01}, "threshold_shift_V": 0.154, "largest_force_left_eV_per_angstrom": 0.1, "dopants": {"Nd": {"effective_coordination_number": 5.56, "oxygen_bond_angstrom": 2.358, "share_of_its_oxygens_on_Si": 0.36, "share_of_its_oxygens_on_Hf": 0.68}, "Sm": {"effective_coordination_number": 4.86, "oxygen_bond_angstrom": 2.323, "share_of_its_oxygens_on_Si": 0.67, "share_of_its_oxygens_on_Hf": 0.11}}, "Si_O_Si_bridges": 39, "oxygens_on_one_Si": 18, "O_O_bonds": 0}, "structure_from_the_learned_potentials": {"cell_angstrom": [10.5, 10.5, 30.0], "elements": "O O O O O Si Si O Si Si Si Si O O O O O O Si O O O Si O Si Si O Si Si O O O O O O Si O O O O Si O O O O Si Si Si O O O Si Si Si O O O O O O O Si O O O Si O O Si Si O O Hf Hf O Hf Hf O Hf O O O O O Hf O O O O Hf O O Hf Hf Hf Hf Hf O Hf O O Hf Hf O O O O O O O O Hf O O Hf O Hf O O O O O Hf O O Hf O O O O O Hf O O O O Hf O Hf O O O Hf O Sm Nd Nd O Nd Nd O O O O O O O O Nd O O Sm O Nd", "tags": "11100010101011010011110001001100010111001110101101010011110111000111000021212112221112111112212111112221211122222222222121111112212221112112122211111111111111111111", "positions_angstrom": [[7.392, 0.748, 9.99], [1.289, 7.763, 10.121], [9.298, 9.605, 10.744], [3.056, 2.138, 5.566], [9.836, 2.84, 7.859], [6.588, 8.017, 8.816], [8.015, 5.654, 15.975], [6.633, 6.939, 7.612], [2.78, 8.206, 9.621], [5.746, 5.693, 7.124], [1.219, 0.662, 15.622], [9.728, 3.36, 6.304], [2.21, 0.413, 11.644], [5.73, 0.148, 14.342], [7.892, 8.933, 8.661], [2.759, 8.434, 15.521], [4.562, 0.267, 6.733], [6.863, 2.815, 7.799], [5.276, 7.658, 11.401], [10.276, 0.054, 15.736], [7.574, 2.374, 12.172], [6.356, 7.305, 10.244], [1.737, 2.535, 6.4], [1.404, 1.349, 7.476], [3.181, 6.99, 6.979], [0.64, 6.22, 10.316], [0.522, 5.616, 8.808], [4.098, 9.515, 7.6], [0.984, 1.503, 11.515], [3.448, 4.385, 12.907], [2.936, 9.624, 8.752], [5.341, 8.984, 8.489], [10.031, 4.957, 6.43], [1.279, 8.69, 12.929], [1.696, 6.51, 6.578], [2.241, 9.921, 12.926], [3.845, 8.192, 10.861], [1.483, 2.954, 12.015], [3.284, 7.019, 8.614], [5.412, 4.876, 8.485], [5.339, 10.151, 12.844], [0.54, 1.677, 9.973], [2.355, 0.357, 16.787], [1.871, 3.975, 7.168], [3.481, 6.528, 17.24], [6.883, 3.196, 6.204], [1.898, 4.438, 12.458], [3.791, 7.239, 15.821], [3.531, 8.483, 6.477], [5.98, 4.309, 13.593], [0.426, 2.668, 5.444], [4.687, 5.271, 13.427], [5.512, 3.273, 8.599], [0.095, 1.511, 8.431], [9.771, 6.189, 11.19], [6.043, 8.813, 12.271], [1.772, 5.422, 11.183], [0.97, 4.902, 13.729], [6.562, 4.777, 6.075], [3.84, 9.603, 13.225], [10.393, 0.97, 12.554], [8.536, 10.18, 9.481], [9.449, 0.382, 8.334], [4.343, 6.039, 6.399], [8.344, 2.953, 5.596], [6.613, 1.723, 11.016], [5.763, 2.828, 10.143], [5.131, 6.348, 12.298], [0.892, 5.282, 7.27], [4.426, 1.811, 6.357], [4.299, 2.592, 7.78], [5.72, 2.302, 5.509], [7.374, 1.913, 24.126], [7.33, 3.163, 20.408], [2.121, 0.77, 24.545], [0.315, 8.575, 20.387], [3.873, 1.92, 24.126], [0.468, 9.849, 18.867], [8.892, 5.658, 18.913], [2.118, 6.023, 24.553], [0.371, 3.173, 22.547], [9.121, 8.463, 24.495], [3.716, 4.021, 18.496], [3.747, 9.466, 18.905], [3.935, 2.994, 20.351], [5.626, 0.769, 24.549], [9.368, 7.516, 19.545], [4.146, 6.452, 19.763], [8.81, 1.925, 19.823], [2.707, 2.699, 17.136], [9.107, 9.618, 20.961], [0.368, 5.698, 22.739], [3.869, 7.173, 24.123], [2.198, 0.379, 19.168], [9.122, 9.831, 23.017], [2.33, 5.61, 18.801], [7.53, 8.469, 20.323], [7.793, 6.835, 17.105], [3.975, 10.084, 15.566], [6.714, 4.697, 16.147], [9.119, 6.021, 24.556], [0.37, 1.916, 24.126], [5.622, 9.834, 23.02], [2.124, 9.606, 20.921], [5.621, 6.025, 24.553], [1.066, 1.939, 18.292], [7.072, 6.659, 19.755], [1.816, 7.304, 19.855], [7.374, 0.448, 22.728], [5.62, 3.211, 24.5], [9.122, 3.208, 24.509], [2.12, 9.837, 23.017], [2.118, 8.464, 24.489], [0.37, 8.424, 22.536], [7.372, 7.17, 24.125], [0.37, 0.451, 22.731], [9.121, 4.58, 23.034], [7.38, 3.171, 22.547], [5.617, 8.466, 24.495], [5.829, 1.732, 20.115], [3.872, 8.425, 22.537], [4.142, 6.062, 14.744], [0.26, 4.142, 15.401], [2.39, 4.443, 20.688], [8.318, 6.113, 14.443], [5.436, 0.132, 18.937], [8.306, 9.479, 14.002], [7.376, 8.42, 22.539], [3.87, 5.697, 22.74], [2.34, 1.719, 20.662], [3.874, 0.451, 22.733], [5.621, 4.585, 23.031], [2.123, 3.211, 24.501], [0.336, 5.16, 18.976], [8.928, 4.557, 20.822], [7.853, 1.102, 16.098], [0.369, 7.172, 24.123], [5.563, 4.22, 20.877], [3.674, 8.173, 20.457], [9.12, 0.764, 24.547], [9.091, 3.348, 14.386], [7.373, 5.697, 22.739], [2.118, 4.584, 23.029], [3.873, 3.173, 22.544], [8.09, 4.508, 12.881], [6.147, 2.554, 15.431], [5.656, 5.666, 18.218], [2.149, 0.313, 14.335], [9.62, 8.301, 12.454], [0.368, 3.112, 20.247], [7.466, 4.166, 18.683], [5.596, 9.292, 20.716], [5.383, 0.115, 16.936], [1.732, 4.47, 16.832], [1.087, 2.303, 15.598], [7.293, 9.697, 18.67], [3.827, 1.577, 18.618], [5.136, 8.219, 15.867], [7.276, 9.132, 15.937], [9.381, 4.987, 16.669], [3.98, 2.192, 15.723], [8.9, 1.068, 13.996], [5.46, 0.852, 11.802], [9.237, 0.716, 17.98]]}, "structure_after_r2SCAN": {"cell_angstrom": [10.5, 10.5, 30.0], "elements": "O O O O O Si Si O Si Si Si Si O O O O O O Si O O O Si O Si Si O Si Si O O O O O O Si O O O O Si O O O O Si Si Si O O O Si Si Si O O O O O O O Si O O O Si O O Si Si O O Hf Hf O Hf Hf O Hf O O O O O Hf O O O O Hf O O Hf Hf Hf Hf Hf O Hf O O Hf Hf O O O O O O O O Hf O O Hf O Hf O O O O O Hf O O Hf O O O O O Hf O O O O Hf O Hf O O O Hf O Sm Nd Nd O Nd Nd O O O O O O O O Nd O O Sm O Nd", "tags": "11100010101011010011110001001100010111001110101101010011110111000111000021212112221112111112212111112221211122222222222121111112212221112112122211111111111111111111", "positions_angstrom": [[7.398, 0.798, 9.912], [1.269, 7.825, 10.077], [9.226, 9.645, 10.797], [3.056, 2.138, 5.566], [9.836, 2.84, 7.859], [6.588, 8.017, 8.816], [8.021, 5.944, 15.795], [6.633, 6.939, 7.612], [2.785, 8.216, 9.612], [5.746, 5.693, 7.124], [1.318, 0.992, 15.483], [9.728, 3.36, 6.304], [2.354, 0.596, 11.547], [5.87, 0.321, 14.218], [7.892, 8.933, 8.661], [2.815, 8.622, 15.445], [4.562, 0.267, 6.733], [6.863, 2.815, 7.799], [5.295, 7.716, 11.377], [10.38, 0.404, 15.674], [7.629, 2.436, 12.071], [6.366, 7.31, 10.235], [1.737, 2.535, 6.4], [1.404, 1.349, 7.476], [3.181, 6.99, 6.979], [0.652, 6.287, 10.282], [0.522, 5.616, 8.808], [4.098, 9.515, 7.6], [1.074, 1.623, 11.466], [3.493, 4.466, 12.845], [2.936, 9.624, 8.752], [5.341, 8.984, 8.489], [10.031, 4.957, 6.43], [1.37, 8.857, 12.837], [1.696, 6.51, 6.578], [2.306, 10.106, 12.833], [3.845, 8.216, 10.858], [1.456, 3.108, 11.97], [3.284, 7.019, 8.614], [5.412, 4.876, 8.485], [5.41, 10.248, 12.77], [0.539, 1.751, 9.957], [2.477, 0.696, 16.63], [1.871, 3.975, 7.168], [3.673, 6.779, 17.121], [6.883, 3.196, 6.204], [1.954, 4.574, 12.389], [3.894, 7.44, 15.671], [3.531, 8.483, 6.477], [6.032, 4.379, 13.517], [0.426, 2.668, 5.444], [4.737, 5.342, 13.373], [5.512, 3.273, 8.599], [0.095, 1.511, 8.431], [9.8, 6.258, 11.2], [6.068, 8.882, 12.221], [1.839, 5.528, 11.099], [1.034, 5.154, 13.616], [6.562, 4.777, 6.075], [3.901, 9.767, 13.18], [10.563, 1.001, 12.532], [8.526, 10.184, 9.482], [9.449, 0.382, 8.334], [4.343, 6.039, 6.399], [8.344, 2.953, 5.596], [6.646, 1.774, 10.948], [5.77, 2.89, 10.142], [5.206, 6.401, 12.255], [0.892, 5.282, 7.27], [4.426, 1.811, 6.357], [4.299, 2.592, 7.78], [5.72, 2.302, 5.509], [7.473, 2.264, 23.899], [7.457, 3.466, 20.202], [2.22, 1.12, 24.318], [0.409, 8.898, 20.159], [3.972, 2.27, 23.899], [0.566, 10.152, 18.641], [8.996, 5.972, 18.726], [2.217, 6.374, 24.326], [0.469, 3.523, 22.32], [9.22, 8.813, 24.268], [3.843, 4.342, 18.324], [3.832, 9.799, 18.694], [4.037, 3.313, 20.151], [5.724, 1.12, 24.322], [9.463, 7.846, 19.316], [4.252, 6.79, 19.607], [8.961, 2.279, 19.637], [2.824, 3.043, 16.947], [9.208, 9.956, 20.734], [0.467, 6.049, 22.512], [3.968, 7.524, 23.896], [2.269, 0.723, 18.965], [9.22, 10.181, 22.79], [2.438, 5.929, 18.631], [7.632, 8.798, 20.103], [7.744, 7.164, 16.87], [4.024, 10.269, 15.42], [6.756, 4.954, 16.022], [9.218, 6.372, 24.329], [0.469, 2.266, 23.899], [5.721, 10.185, 22.793], [2.206, 9.952, 20.703], [5.72, 6.376, 24.326], [1.115, 2.274, 18.105], [7.181, 6.988, 19.559], [1.918, 7.644, 19.638], [7.472, 0.798, 22.501], [5.719, 3.562, 24.273], [9.221, 3.558, 24.282], [2.219, 10.187, 22.79], [2.216, 8.815, 24.262], [0.469, 8.775, 22.309], [7.47, 7.521, 23.898], [0.469, 0.802, 22.504], [9.219, 4.931, 22.807], [7.479, 3.521, 22.32], [5.716, 8.816, 24.268], [5.945, 2.066, 19.9], [3.97, 8.776, 22.31], [4.189, 6.211, 14.639], [0.311, 4.423, 15.28], [2.482, 4.777, 20.486], [8.353, 6.328, 14.247], [5.522, 0.456, 18.737], [8.47, 9.523, 14.012], [7.474, 8.77, 22.312], [3.969, 6.048, 22.513], [2.401, 2.074, 20.458], [3.973, 0.802, 22.506], [5.72, 4.936, 22.804], [2.222, 3.561, 24.274], [0.433, 5.474, 18.812], [9.044, 4.888, 20.622], [7.909, 1.331, 16.041], [0.468, 7.523, 23.896], [5.669, 4.556, 20.641], [3.762, 8.514, 20.238], [9.218, 1.115, 24.32], [9.185, 3.574, 14.275], [7.472, 6.048, 22.512], [2.217, 4.934, 22.802], [3.972, 3.524, 22.317], [8.201, 4.715, 12.64], [6.262, 2.813, 15.315], [5.76, 5.914, 18.122], [2.236, 0.533, 14.223], [9.724, 8.372, 12.497], [0.471, 3.468, 20.03], [7.573, 4.482, 18.501], [5.701, 9.645, 20.494], [5.43, 0.376, 16.753], [1.807, 4.804, 16.681], [1.235, 2.627, 15.41], [7.412, 10.02, 18.441], [3.926, 1.903, 18.446], [5.21, 8.446, 15.639], [7.274, 9.407, 15.902], [9.419, 5.348, 16.507], [4.099, 2.6, 15.564], [8.88, 1.206, 13.834], [5.482, 0.907, 11.692], [9.356, 1.011, 17.828]]}, "notes_on_the_results": {"known_limit": "Where our DFT code holds a lanthanide's 4f shell in the core, it uses pslibrary's PAW files with an added f projector. That projector was set by agreement with VASP, so a repeat in VASP isn't wholly independent. "}, "run_times": ["melt and quench of 2 cells with the learned potential PET-MAD, 64 runs (164 atoms): 2,916 to 4,838 s each on 4 vCPUs (AMD EPYC, Intel Xeon).", "r²SCAN relaxation in our DFT code, 128 runs (164 atoms): 154 to 1,115 s each on 16 vCPUs (AMD EPYC, Intel Xeon).", "HSE06 single point in our DFT code, 4 runs (164 atoms): 474 to 1,267 s each on 16 vCPUs (AMD EPYC, Intel Xeon)."]}